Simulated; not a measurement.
{"formula": "SrCaZn3", "space_group": "Cmcm", "property": "Bader charges", "method": {"name": "r²SCAN, with Bader's analysis of the density", "program": "our DFT code", "known_error": "In our tests on over 100 crystals, our DFT code's and VASP's mean charges of an element differed by 0.01 e in the median, and by about 0.3 e at most, in perchlorates, where our DFT code's match a calculation with all the electrons."}, "notes": ["Sites are numbered by element in the order of the structure's list, and are given only where an element's atoms differ by 0.05 e or more.", "A Bader charge is not an oxidation state: in a salt it's usually smaller, and in an alloy it also counts how the atoms share the space.", "Our own script averages the atoms' charges, and gives any maximum of the density on a bond between two like atoms of a non-metal or metalloid to those atoms.", "Electrons between the atoms, as in an electride, count as an atom's unless the density has a maximum there."], "values": {"mean_charges_e": {"Sr": 1.35, "Ca": 1.31, "Zn": -0.89}, "charges_of_unlike_sites_e": {"Zn1": -0.77, "Zn2": -0.67, "Zn3": -1.21}, "mean_basin_volumes_Å3": {"Sr": 20.5, "Ca": 17.3, "Zn": 29.9}}, "structure": {"cell": {"a": 4.232, "b": 26.843, "c": 4.489}, "sites": [["Sr", "4c", 0, 0.072, 0.25], ["Ca", "4c", 0, 0.794, 0.25], ["Zn", "4c", 0, 0.3786, 0.25], ["Zn", "4c", 0, 0.4755, 0.25], ["Zn", "4c", 0, 0.6705, 0.25]], "relaxed_in": "r²SCAN", "starting_structure": "a calculated one from the Alexandria database"}, "ground_state": {"method": "r²SCAN", "program": "our DFT code", "energy_above_hull_meV_per_atom": 25, "magnetic_order": "none"}, "run_times": {"this_property": ["Our DFT code, r²SCAN single point with Bader charges (10 atoms, 495 k-points): 16 s on 16 vCPUs (AMD EPYC)."]}}